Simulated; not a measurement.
{"formula": "LaCuSi", "space_group": "P6_3/mmc", "property": "vacancy", "of": {"defect": "Cu vacancy", "charge": 0}, "method": {"name": "r²SCAN supercell, relaxed in a fixed cell", "program": "our DFT code", "known_error": "In 25 pure metals the vacancy's energy was 0.3 eV from the measured one on average and up to 1.1 eV off; no alloy or metallic compound was checked, and of magnetic compounds only two oxides, whose O vacancies were 0.3 and 0.9 eV too high."}, "notes": ["It is in a supercell of 48 atoms that repeats every 11.1 Å.", "In the compound the chemical potential of Cu is at most its element's, and wherever it is lower, the vacancy costs less by as much."], "values": {"formation_energy_with_its_atom_put_in_its_element_eV": 1.19, "the_same_with_no_atom_moved_eV": 1.35, "element_as": "fcc Cu (space group Fm-3m)", "change_of_net_moment_muB": 0.0}, "structure": {"cell": {"a": 4.215, "c": 8.391}, "sites": [["La", "2a", 0, 0, 0], ["Cu", "2c", "1/3", "2/3", 0.25], ["Si", "2d", "1/3", "2/3", 0.75]], "relaxed_in": "r²SCAN", "starting_structure": "a measured one from the Crystallography Open Database"}, "ground_state": {"method": "r²SCAN", "program": "our DFT code", "energy_above_hull_meV_per_atom": 0, "magnetic_order": "none"}, "notes_on_the_results": {"notes": ["Relaxing moves the nearest atoms: 3 Si by 0.13 Å outwards.", "A learned potential (PET-OMat) gave DFT its first guess, and found no other low minimum by pushing the atoms around this vacancy.", "The remaining notes are on the crystal's structure and ground state.", "An estimate puts this formula's other structure higher. It rests on a stored DFT result in VASP's r²SCAN, shifted by a fit to the scale of our DFT code's r²SCAN. Only the shift depends on a structure that a learned potential relaxed."]}, "run_times": {"this_property": ["The learned potential PET-OMat, relaxations of a supercell with a vacancy (47 atoms, 1 defect position): 44 s on 16 vCPUs (AMD EPYC).", "Our DFT code, r²SCAN relaxation in a fixed cell, 2 runs (16 k-points, 4 steps): 35 s (48 atoms) and 51 s (47 atoms) on 16 vCPUs.", "Our DFT code, r²SCAN single point, 4 runs (47 atoms): from 20 s (16 k-points) to 99 s (144 k-points) on 16 vCPUs (AMD EPYC), summing to 3.3 min.", "Our DFT code, r²SCAN single point, 2 runs (6 atoms): 8 s (128 k-points) and 27 s (1,152 k-points) on 4 vCPUs (AMD EPYC).", "Together these used 90 vCPU-minutes.", "Its runs, timed or not, include those on the perfect crystal, but not any shared ones behind its element's energy."]}}